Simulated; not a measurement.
{"fragment": "CpH", "formula": "C5H6", "abbreviations": {"CpH": "cyclopentadiene, C5H6"}, "face": "θ-CuAl₂(101)", "about": "Part of a network of reactions for the thermal atomic layer deposition of CuAl2 on itself. The slab was cut from the crystal at rev-vdW-DF2's lattice (a = 6.044, c = 4.870 Å), and is 6.3 Å thick, with its lowest 42% of atoms held and Al and Cu outermost. In rev-vdW-DF2 its surface energy is 20% above that of the lowest face that was tried, (001), at chemical potentials midway between those of the film's equilibria with its two neighbouring solids. In rev-vdW-DF2's tests of this slab with Cl, CO and an adatom, a finer k-mesh than the energies' moved an energy of adsorption by up to 0.03 eV (2.5%), a wider cell (where the site was the same) by 0.01 eV (1.1%), and more held layers by 0.11 eV (10.4%), where the percentages are of those energies' mean size. By rev-vdW-DF2's static energies this ending would take up more Al even at the film's Al-poor limit, so a lone fragment here binds to a face that would probably be partly covered. The film is taken to be this form of the crystal, though it may grow in another, or be amorphous.", "method": "Plane-wave PAW DFT. rev-vdW-DF2 made the structures and vibrations, from starts that learned potentials proposed, and r²SCAN+rVV10, optB88-vdW and RPBE are single points on those structures. optB88-vdW is close kin to rev-vdW-DF2, so their agreement shows little, and RPBE has no dispersion, so it binds large fragments too weakly. A star marks what is adsorbed. Each fragment is alone in its cell on a clean face, where a film that grows is crowded and rough. Energies are electronic, with no zero-point energy unless they say so. The slab is Al48Cu24, with its lowest 30 atoms held, in a cell of 1.41 nm² by 22.5 Å, with a dipole correction. Its k-mesh is 2×2 shifted for structures and 3×3 shifted for energies, which are extrapolated from a Gaussian smearing of 0.2 eV. Each energy had a search for lower electronic states. rev-vdW-DF2's also tested for a magnet, and the other methods have spin only where it found one. Free molecules and solids were relaxed in rev-vdW-DF2 too, in cells and meshes of their own, and each method has one cutoff for them and the slab. Atoms count as bonded within 1.22 times the sum of their covalent radii plus 0.1 Å, and hollows of different stacking aren't told apart. Wavenumbers are with the slab held still, so by the reduced mass the stretch of a bond to one of its atoms is too low, by up to about half where that atom is much the lighter.", "search": "The learned potential PET-MAD relaxed 112 starts, which were made by docking it at random sites. It then tried 96 changes to the lowest. Another learned potential relaxed 144 more starts. DFT relaxed 5 of the proposed structures.", "known_errors": ["Against 9 binding energies of H, O and small molecules on Ru, Rh and Ir, derived from measurements, the mean absolute error was 0.33 eV (29% of the mean size) in rev-vdW-DF2, 0.49 (43%) in r²SCAN+rVV10, 0.33 (29%) in optB88-vdW and 0.29 (25%) in RPBE. In rev-vdW-DF2, all of them were too strong. RPBE's error is mostly that of NH₃ and two alkanes, which it binds too weakly or not at all. In rev-vdW-DF2, 7 differences between them of over 0.2 eV (0.61 on average) were 25% off, and 100% had the right sign. So rev-vdW-DF2 missed our pass mark (0.2 eV and 25%, with differences under 50% off and 85% right in sign). Trends between faces are barely tested. No measured case had a halogen, a precursor or a large ligand, or was on Mo or a compound.", "A random 75 early fragments were searched again, about three times as hard and from another seed. In rev-vdW-DF2 that found a state over 0.1 eV lower (3% of a mean formation energy) in 6 of them, by at most 0.8 eV. The larger ones among them had had about 50 to 65 starts on PET-MAD, where later ones have 112."], "adsorption_energy_eV": {"reaction": "CpH(g) → CpH*", "rev-vdW-DF2": -0.69, "r²SCAN+rVV10": -0.94, "optB88-vdW": -0.69, "RPBE": 0.35, "range": "1.29 eV, 193% of their mean size (0.25 eV without RPBE)", "signs": "differ, but only by RPBE's"}, "formation_energy_eV": {"reaction": "5 CH4(g) → CpH* + 7 H2(g)", "rev-vdW-DF2": 5.31, "r²SCAN+rVV10": 5.83, "optB88-vdW": 5.29, "RPBE": 6.85, "range": "1.56 eV, 27% of their mean size (0.54 eV without RPBE)", "signs": "agree"}, "desorption": {"about": "Whole, by detailed balance with an ideal gas, assuming that every collision sticks with no barrier, on 15 sites a nm². It may react sooner. The adsorbate's atoms vibrate harmonically on a rigid slab, with imaginary modes and those under 50 cm⁻¹ raised to that, which understates the entropy of what is loosely bound.", "°C": [200, 300, 400], "rev-vdW-DF2_zero_point_change_on_adsorbing_eV": 0.02, "free_energy_of_adsorption_at_10_Pa_eV": {"rev-vdW-DF2": [0.68, 0.95, 1.23], "r²SCAN+rVV10": [0.43, 0.7, 0.98], "optB88-vdW": [0.68, 0.95, 1.23]}, "log10_rate_constant_per_s": {"rev-vdW-DF2": [11.2, 12.3, 13.1], "r²SCAN+rVV10": [8.5, 10.1, 11.2], "optB88-vdW": [11.2, 12.3, 13.1], "range": [2.7, 2.2, 1.9]}, "unbound_at_this_structure_or_too_weakly_bound_for_a_rate_in": ["RPBE"]}, "in_rev-vdW-DF2": {"bonded": "C to 1 Cu (×2); C to 1 Al (×2)", "bonds_to_the_slab_Å": {"C1–Cu(s)": [2.27], "C3–Cu(s)": [2.3], "C5–Al(s)": [2.04], "C10–Al(s)": [2.1]}, "own_bonds_Å": {"C1–C3": 1.39, "C3–C5": 1.5, "C5–C7": 1.55, "C1–C10": 1.49, "C7–C10": 1.54}, "bader_charge_e": -1.21, "bader_charges_e": {"C1": -0.13, "C3": -0.12, "C5": -0.56, "C7": 0.04, "C10": -0.54}, "work_function_eV": {"clean": 4.6, "with_it": 4.18}, "d_band_centre_of_the_bonded_atoms_when_clean_eV": -3.3, "largest_move_of_a_slab_atom_Å": 0.34, "wavenumbers_cm-1": "92 119 141 229 241 336 455 568 661 738 756 831 862 890 891 955 970 985 1004 1060 1140 1160 1230 1241 1315 1420 1435 2870 2930 2968 2993 3070 3095", "poses_and_their_eV_above_it_on_the_structures_mesh": [["C to 1 Cu; C to 1 Al", -0.03], ["C to 1 Cu (×2); C to 1 Al (×2)", 0.0], ["C to 1 Al; C to 1 Cu", 0.06]], "structure_Å": "C1 0.00 0.00 1.90; H2 -0.80 0.67 2.21; C3 -0.09 -1.38 1.95; H4 -1.00 -1.94 2.22; C5 1.26 -2.00 1.82; H6 1.43 -2.87 2.47; C7 2.22 -0.81 2.07; H8 3.20 -0.90 1.57; H9 2.42 -0.75 3.16; C10 1.40 0.43 1.65; H11 1.68 1.35 2.17; Cu(s) -0.54 -0.69 -0.20; Al(s) 1.32 -2.61 -0.13; Al(s) 1.74 0.96 -0.36"}, "run_times": ["a search for a fragment's poses with the learned potential PET-MAD (83 atoms): 490 s on 16 vCPUs (AMD EPYC).", "relaxations with a learned potential, and not DFT (83 atoms): 27 s on one shared H100.", "rev-vdW-DF2 relaxation of a slab, 6 runs (72 to 83 atoms): 53 to 205 s each on 16 vCPUs (AMD EPYC, Intel Xeon).", "rev-vdW-DF2 single point on a slab, with a search for lower electronic states, 4 runs (72 to 83 atoms): 18 to 276 s each on 16 vCPUs (AMD EPYC, Intel Xeon).", "r²SCAN+rVV10 single point on a slab, with a search for lower electronic states, 2 runs (72 to 83 atoms): 152 to 523 s each on 16 vCPUs (Intel Xeon).", "optB88-vdW single point on a slab, with a search for lower electronic states, 2 runs (72 to 83 atoms): 28 to 33 s each on 16 vCPUs (AMD EPYC).", "RPBE single point on a slab, with a search for lower electronic states, 2 runs (72 to 83 atoms): 21 to 34 s each on 16 vCPUs (AMD EPYC).", "rev-vdW-DF2 force constants of an adsorbate by finite differences in the DFT code, 2 runs (83 atoms): 330 to 1,371 s each on 16 vCPUs (AMD EPYC, Intel Xeon)."]}